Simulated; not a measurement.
{"formula": "Nd(OH)2Cl", "space_group": "P2_1/m", "property": "lattice thermal conductivity", "of": {"temperature_K": 600}, "method": {"name": "the phonons' Boltzmann equation with three-phonon, four-phonon and isotope scattering, and wave-like tunnelling between branches, on forces from r²SCAN", "program": "Our DFT code, phono3py 4.13 and FourPhonon 1.3, with our own scripts for the force constants", "known_error": "In our tests near 300 K, some in PBEsol, crystals that were too anharmonic for this method or had imaginary modes came out at 0.3 to 4 times the measured value."}, "notes": ["Wavevectors q are in the reciprocal axes of the conventional cell.", "Our tests of these vibrations against measurement had no crystal with a partly filled 4f shell in the core.", "The remaining notes are on the crystal's structure and ground state.", "Nd is calculated as trivalent, with its 4f electrons held in the core, so their moment and levels are left out. Its PAW file is pslibrary's, regenerated with an added f projector that was set by agreement with VASP.", "The gap in r²SCAN is usually too narrow, but the 4f levels that are left out, above all Pr's and Tb's, can really lie inside a wide gap, and make the real one narrower still."], "caution": "Some of these results are doubtful; see the notes after them.", "structure": {"cell": {"a": 6.226, "b": 3.889, "c": 6.863, "beta": 113.37}, "sites": [["Nd", "2e", 0.188, 0.25, 0.3655], ["O", "2e", 0.0754, 0.25, 0.6654], ["O", "2e", 0.6008, 0.25, 0.419], ["H", "2e", 0.202, 0.25, 0.8041], ["H", "2e", 0.6128, 0.25, 0.2831], ["Cl", "2e", 0.747, 0.25, 0.9412]], "relaxed_in": "r²SCAN", "starting_structure": "a measured one from the Crystallography Open Database"}, "values": {"conductivity_W_per_m_K": null}, "ground_state": {"method": "r²SCAN", "program": "our DFT code", "energy_above_hull_meV_per_atom": 0, "magnetic_order_without_4f_moments": "none"}, "notes_on_the_results": {"notes": ["The conductivity isn't settled, since the calculation gives its phonons a mean width of 26.5% of their frequencies, counting none as over 100%, which is too wide for the method, whose limit is 8%. That width may be the method's error, since the crystal has stiff bonds, with phonons up to 3767 cm⁻¹, and where such bonds swing, as in a molecular ion, this method can overstate four-phonon scattering. Without four-phonon scattering, whose calculated rates are unsure once they are so high, the mean width would be 3.5%. The fitted force constants give no imaginary phonon.", "The solution itself came to 2.16 W/(m K), as a mean over directions. That and the figures below may be far off, and count as no values. In our tests, crystals that were too anharmonic mostly came out at 0.4 to 0.9 times their measured conductivities, but CuI at 4 times. The force constants were fitted to the forces in 118 randomly displaced supercells, with Born charges found by perturbation theory in our DFT code with r²SCAN.", "By direction, the solution came to 1.81 W/(m K) along a, 2.35 along b and 2.38 along c, and its principal values are 1.74, 2.35 and 2.39. The lowest lies 4° from the normal to b and c.", "The heat capacity is 2.69 MJ/(m³ K). In displacements as large as classical thermal motion's, the cubic forces are 26% of the harmonic ones. The strongest bonds set that figure, which says little of a loosely held atom. Over all the modes, most of which carry little heat, the phonons' widths are on average 26.5% of their frequencies, and would be 3.5% without four-phonon scattering. Four-phonon collisions make 30% of the scattering of those that carry the heat.", "Half of the heat is carried by phonons below 52 cm⁻¹, and nine tenths below 148, in a spectrum that reaches 3767 and whose widest gap runs from 799 to 3745. Half is carried by free paths of over 10 nm, in modes that hold 0.69% of the heat capacity. Half is carried by phonons that are faster than 2.6 km/s, and half by those that live longer than 3.1 ps. These medians follow whichever modes still carry the heat, so more scattering can raise them.", "By frequency, in steps of 50 cm⁻¹ from zero, the shares of the heat are 46, 34, 11, 3, 0, 1 and 2%, with 4% above 350. By branch, counted from the lowest at each wavevector, the first 6 carry 18, 30, 32, 3, 2 and 4%, and the other 30 together 11%.", "These are the 8 modes with the largest shares of the heat on this mesh of 637 wavevectors, each with its number of equivalent wavevectors, its frequency, speed and lifetime, and their joint share: branch 3 at q = (0, 1/13, 0), ×2, 36 cm⁻¹, 5.3 km/s, 23 ps, 6.7%; branch 2 at q = (0, 1/13, 0), ×2, 21 cm⁻¹, 3.1 km/s, 26 ps, 2.6%; branch 3 at q = (1/7, 0, −1/7), ×2, 37 cm⁻¹, 4.1 km/s, 12 ps, 2.6%; branch 2 at q = (0, 1/13, 1/7), ×4, 27 cm⁻¹, 2.6 km/s, 15 ps, 2.1%; branch 3 at q = (0, 0, 1/7), ×2, 34 cm⁻¹, 4.4 km/s, 9.2 ps, 2.1%; branch 3 at q = (1/7, 1/13, 0), ×4, 52 cm⁻¹, 4.7 km/s, 4.3 ps, 2.0%; branch 3 at q = (1/7, 1/13, −1/7), ×4, 52 cm⁻¹, 4.6 km/s, 4.4 ps, 1.9%; branch 1 at q = (0, 1/13, 1/7), ×4, 24 cm⁻¹, 2.9 km/s, 11 ps, 1.9%. The modes nearest Γ also stand for the longer waves that the mesh misses, so their shares, and those of the lowest frequencies, depend on the mesh. The four-phonon rates are sampled at random, so the lifetime and share of a mode that is scattered mostly that way can be far off.", "It would be 40% higher without four-phonon scattering, the same with one isotope of each element, and the same by relaxation times, which treat every collision as resisting the flow. Tunnelling between modes gives 40% of it, or 0.85 W/(m K), which is left out of the shares of the heat above. Our own correction for the longest sound waves, which phono3py's mesh samples poorly, gives 9% of the conductivity. In grains of 100 nm, whose walls scatter every phonon, it is 1.93 W/(m K), or 89% as much. That includes 0.85 W/(m K) of tunnelling, which was calculated again with the walls' scattering added to the modes' widths. Of the heat in those grains, tunnelling aside, half is carried below 61 cm⁻¹ and nine tenths below 169, and the lowest three branches carry 76%. With tunnelling, the conductivity within such a grain is 1.65 W/(m K) along a, 1.99 along b and 2.20 along c. Tunnelling isn't calculated again for the mean values without four-phonon scattering and with one isotope of each element, but is held at 0.85 W/(m K).", "By the fitted force constants, the lowest optical mode at Γ is 105 cm⁻¹, moving the atoms mostly along a, with 82% of its kinetic energy on Cl and 14% on Nd; and the lowest mode of the waves that double the cell, at q = (0, 0, 1/2), is 33 cm⁻¹, moving the atoms mostly along a, with 79% of its kinetic energy on Nd and 18% on O. Under 40 cm⁻¹ the fit can be off by tens of cm⁻¹, and can hide a weak instability. A mode can be low because its atoms are heavy, so these shares needn't show which atom is held most loosely.", "At 600 K its phonons are strongly damped. Heat then also shifts their frequencies, which is left out, and can change the value by a third or more. The widths and the four-phonon share may be too high, and the conductivity too low, since the crystal has stiff bonds, with phonons up to 3767 cm⁻¹, and where such bonds swing, as in a molecular ion, this method can overstate four-phonon scattering. The 4f levels of Nd, which scatter phonons and hold heat in a real crystal, are left out. Hydrogen's zero-point motion is large, and its effect on the force constants is left out. In our test, r²SCAN gave LiH 1.5 times its measured conductivity, and NaH 3 times a pressed pellet's.", "A separate calculation of its harmonic spectrum, by frozen waves, found no imaginary mode at its own wavevectors.", "The remaining notes are on the crystal's structure and ground state.", "An estimate puts this formula's other structure higher. It rests on a stored DFT result in VASP's r²SCAN, shifted by a fit to the scale of our DFT code's r²SCAN. Only the shift depends on a structure that a learned potential relaxed."]}, "run_times": {"this_property": ["Drawing of randomly displaced supercells: 2 s on 4 vCPUs (Intel Xeon).", "Our DFT code, r²SCAN single point, 82 runs: from 9 s (36 atoms, 2×2×2 k-mesh) to 31 s (48 atoms, 2×2×2 k-mesh) on 4 vCPUs, summing to 23 min.", "Our DFT code, r²SCAN single point, 40 runs: from 8 s (36 atoms, 18 k-points) to 14 s (60 atoms, 9 k-points) on 16 vCPUs (AMD EPYC), summing to 7.1 min.", "Our DFT code, r²SCAN DFPT permittivity and Born charges with their ground state (12 atoms, 60 k-points, 144-point k-mesh for the field's response in a reduced basis, 600-point k-mesh for the sum of the electric susceptibility): 55 s on 16 vCPUs (AMD EPYC).", "phono3py and FourPhonon, phonon Boltzmann transport with three-phonon scattering and randomly sampled four-phonon processes, after a fit of force constants to given forces (12 atoms, 637 three-phonon q-points): 3.9 min on 16 vCPUs (AMD EPYC).", "Together these used 4.7 vCPU-hours."]}}